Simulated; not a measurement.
{"formula": "Sc2AgAl9", "space_group": "P4/mmm", "property": "plasma frequency and Fermi velocity", "method": {"name": "r²SCAN", "program": "The DFT code and BoltzTraP2 26.3.1", "known_error": "In our tests on 28 metals, its plasma frequencies missed the measured ones by 13% in the median and were mostly too high, most of all in the magnets Fe and FeSn, at 1.7 and 2.6 times the measured."}, "notes": ["BoltzTraP2 interpolated the bands from 270 irreducible k-points. The sums over the Fermi surface are at 300 K, without spin–orbit coupling. The plasma frequency is Drude's, unscreened. All electrons are taken to have one mean free path λ, which isn't calculated. Correlations that make electrons heavier are left out."], "values": {"plasma_frequency_eV": 4.79, "rms_fermi_velocity_1e5_m_per_s": 6.87, "resistivity_times_mean_free_path_1e-16_ohm_m2": 16.3, "lowest_plasma_frequency_eV": 3.9, "highest_plasma_frequency_eV": 5.18, "resistivity_times_mean_free_path_along_best_axis_1e-16_ohm_m2": 14.5, "resistivity_times_mean_free_path_along_worst_axis_1e-16_ohm_m2": 21.7}, "structure": {"cell": {"a": 4.07, "c": 12.238}, "sites": [["Sc", "2g", 0, 0, 0.3331], ["Ag", "1a", 0, 0, 0], ["Al", "1c", 0.5, 0.5, 0], ["Al", "2e", 0, 0.5, 0.5], ["Al", "2h", 0.5, 0.5, 0.3333], ["Al", "4i", 0, 0.5, 0.1624]], "relaxed_in": "r²SCAN", "starting_structure": "a calculated one from the Alexandria database"}, "ground_state": {"method": "r²SCAN", "program": "dft", "energy_above_hull_meV_per_atom": 57, "magnetic_order": "none"}, "notes_on_the_results": {"notes": ["The plasma frequency is 5.18 eV in the ab plane and 3.90 along c, with a root mean square of 4.79. On their own k-mesh, these sums have 0.31 states per eV and atom at the Fermi level.", "The resistivity times λ is 14.5 × 10⁻¹⁶ Ω m² in the ab plane and 21.7 along c, with a harmonic mean of 16.3."]}, "run_times": {"this_property": ["r²SCAN single point with band energies (12 atoms, 256 k-points, bands at 50 k-points): 13 s on 4 vCPUs (AMD EPYC).", "r²SCAN single point with band energies, 4 runs (12 atoms, 256 k-points): from 7 s (bands at 112 k-points) to 12 s (bands at 320 k-points) on 16 vCPUs, summing to 38 s.", "BoltzTraP2, band interpolation and Boltzmann transport, 3 runs (12 atoms): from 7 s (8 bands, 50 irreducible k-points) to 9 s (8 bands, 270 irreducible k-points) on 4 vCPUs (Intel Xeon), summing to 24 s.", "Together these used 13 vCPU-minutes."]}}